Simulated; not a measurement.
{"formula": "Pd3AuSn", "space_group": "C2/c", "property": "optical response and colour of a metal", "method": {"name": "r²SCAN", "program": "dft", "known_error": "In our tests on 21 metals, its reflectance near 633 nm missed the measured one by 4 percentage points in the median, but by 19 to 28 in copper, TiN and AuAl₂, and in an earlier test by 38 in VN."}, "notes": ["The spectrum is that of independent particles, without local fields or spin–orbit coupling. The free electrons' damping isn't calculated, but taken as 0.1 eV. The transitions between bands are smeared by 0.1 eV, and their lifetimes, which would smooth peaks and dips, are left out.", "A reflectance is a flat surface's at normal incidence, and the colour is that of its mirror reflection in daylight. They and ε are means over polarisations. The film is free-standing and has that mean ε, and the sunlight is AM1.5G. The sphere is far smaller than the wavelength, and a value for a range is a mean over photon energy.", "r²SCAN puts the filled d bands of Au too high, so any transitions from them begin too low, in a true metal by some tenths of an eV.", "The lowest plasmon is taken as the first energy at which ε₁ rises through zero with an ε₂ under 2, or under 5 if that zero is sharp."], "values": {"unscreened_plasma_energy_of_free_electrons_eV": 6.03, "least_unscreened_plasma_energy_over_polarisations_eV": 5.31, "polarisation_of_plasmon_and_onset": "in the direction in which the crystal conducts best", "lowest_plasmon_eV": null, "interband_onset_eV": null, "reflectance_percent": {"450 nm": 48, "550 nm": 56, "633 nm": 59, "650 nm": 59}, "permittivity_at_633_nm": {"ε1": -6.3, "ε2": 14}, "interband_ε2": {"0.5 eV": 50, "0.75 eV": 26, "1 eV": 18, "1.25 eV": 18, "1.5 eV": 16, "2 eV": 14, "3 eV": 9.3, "5 eV": 5.9}, "plasmonic_quality_−ε1/ε2_at_633_nm": 0.44, "colour_CIELAB": {"L*": 79, "a*": 0, "b*": 8, "C*": 8}, "sunlight_absorbed_by_an_opaque_piece_percent": 35, "daylight_through_a_10_nm_film_percent": 33, "width_of_hyperbolic_range_eV": 0.0, "absorption_of_a_small_sphere_in_water_um2_per_um3": {"400 to 700 nm": 23, "700 to 1350 nm": 5.7}, "mean_interband_ε2_from_800_to_2500_nm": 23}, "structure": {"cell": {"a": 4.759, "b": 14.889, "c": 4.774, "beta": 104.02}, "sites": [["Pd", "4e", 0, 0.0514, 0.25], ["Pd", "4e", 0, 0.2499, 0.25], ["Pd", "4e", 0, 0.448, 0.25], ["Au", "4e", 0, 0.853, 0.25], ["Sn", "4e", 0, 0.6434, 0.25]], "relaxed_in": "r²SCAN", "starting_structure": "a calculated one from the Alexandria database"}, "ground_state": {"method": "r²SCAN", "program": "dft", "energy_above_hull_meV_per_atom": 43, "magnetic_order": "none"}, "notes_on_the_results": {"notes": ["The free electrons' plasma energy is 6.03 eV (6.7 at 36° from a, 6.0 along b and 5.3 at 50° from c). The plasmon is given for light polarised in the direction in which the crystal conducts best. That polarisation's ε₁ first rises through zero at 4.67 eV, but with an ε₂ of 6.0 that is too damped to count as a plasmon. That polarisation has no plasmon up to 24 eV.", "For light polarised in the direction in which the crystal conducts best, the ε₂ of the transitions between bands is already over 1 at 0.3 eV, the lowest energy that is looked at, so no onset is given.", "At 633 nm, by axis, ε is −9.6 + 14i at 37° from a, −5.6 + 17i along b and −3.6 + 13i at 51° from c. Depending on the polarisation, the reflectance runs from 54 to 64%, a contrast of 10 points.", "The absorption of a small sphere of it in water has no strong, clear peak between 0.5 and 5 eV, but rises to 62 μm² per μm³ by 5 eV. The sphere's plasmon needs ε₁ near −3.5 and a small ε₂.", "From 5.69 eV to 6.63 eV, ε₁ is negative for one polarisation and positive for another, and that is the widest of several such stretches. But to count as hyperbolic it has to be larger in size than ε₂ in both, and no such range is 0.05 eV wide. Within that stretch it comes nearest at 5.94 eV, where ε is −0.64 + 6.9i nearly perpendicular to the bc plane and 0.55 + 6.0i along b."]}, "run_times": {"this_property": ["r²SCAN single point with independent-particle optics (10 atoms, 360 k-points, 170 bands, k·p interpolation between the k-points): 2.6 min on 4 vCPUs (AMD EPYC)."]}}